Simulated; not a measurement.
{"series": "Guests making the same hops into vacancies of amorphous Ni₅₅W₄₅, in which only the guest changes", "guest": "Be", "host": "amorphous Ni₅₅W₄₅", "what": "One Be atom on a site of Ni or W, hopping into a vacancy of that site's element beside it. A real glass needn't diffuse by vacancies, which can close up, above all when it's warm.", "method": "Plane-wave PAW DFT in our DFT code, in neutral cells at the host's own lattice, with a Gaussian smearing of 0.1 eV and no vibrational terms. r²SCAN relaxed the atoms to about 0.025 eV/Å, and ran climbing-image elastic bands to 0.06, at the one k-point (¼, ¼, ¼) and without the program's default test that a top has only one unstable direction. Its energies are single points with a search for lower electronic states, on a shifted 2×2×2 mesh, with a smooth cutoff centred on 510 eV, and are extrapolated to no smearing. PBEsol and RPBE have the same structures, scaled to the host's volume in that functional, with no relaxation or search of their own, so a very low barrier can come out negative. They start from r²SCAN's state, or for a foreign guest from V to Ni afresh, with a moment on it.", "search": "The learned potential PET-MAD-S 1.6 tried 24 random vacancies, each with up to three of its nearest like atoms. 18 stayed open at both ends of a hop with a barrier, and each took its easiest such hop. r²SCAN ran 12 of them for the host's own atom, and these are among those that it confirmed. So they aren't a fair sample of all its sites, and probably favour that atom over a guest. A guest starts from that atom's band. The potential also relaxed three bowed paths for it, and r²SCAN ran the lowest that went another way, if that was about as low. Other neighbours' hops, and the vacancy's way back round the guest, weren't tried.", "definitions": "The substitution energy is that of exchanging a host atom for the guest, with both elements as reservoirs. It and the binding count from any lower state to which the host relaxed once its atom was put back (host_settled_by_eV). A vacancy's formation energy is against its own element too. The binding is positive where the guest makes the vacancy cheaper to form. The barrier is the path's top over its start. The activation over the host's own atom is the guest's barrier, less that atom's on the same hop and less the binding. An element's reference is its crystal, relaxed in each functional: hexagonal close-packed Be; face-centred cubic Ni (μB an atom: 0.7 in r²SCAN, 0.6 in PBEsol, 0.7 in RPBE); body-centred cubic W. A rate is (kT/h) exp(−barrier/kT), with that prefactor assumed, for a guest that is already at the start. It ignores the hop back, and so is no rate of diffusion. Neighbours lie within 0.45 Å of the sum of the two covalent radii. Charges and volumes are Bader's, and are null where the program warned of unstable basins at or beside the guest, and for Be, whose charges proved erratic. Moments are Hirshfeld's, and in a host that is otherwise no magnet a small one on the cell alone may be an artefact. atoms_near lists those within 3.6 Å of the guest, by their x, y and z from it in Å. band is at the one k-point, and gives each image's distance of the guest from its start in Å, and its energy in eV. Of the other bands, an unfinished one was usually stopped as too high, so its top is no saddle, and one to no well ends under 0.05 eV below its top. band's_warnings are the program's own codes. estimated_change_at_a_relaxed_volume_eV comes from the pressures and the bulk modulus, and isn't included in any value.", "lab_check": "This missed its check. In 14 cases in glasses of metals alone, changes between guests in the main method's mean activation over the host's own atom were set against those in measured activation energies of diffusion (Hahn et al., 1987; Dörner and Mehrer, 1991; Sharma et al., 1994; Faupel et al., 2003). They were off by a mean of 0.28 eV, or 99% of their measured size, and 3 of the 6 over 0.3 eV had the right sign. No barrier, binding, substitution energy or vacancy's energy was checked by itself.", "known_errors": "Sites differ, and one guest's barriers in one host scatter by a median 60% of their mean. A missed path leaves a barrier too high. Twice as many bowed paths from another seed moved 48 barriers by a mean of 0.000 eV (0.0% of their mean size). Going from the one k-point to the mesh moved 1309 barriers of voids and vacancies by a mean of 0.05 eV (5% of their mean size), and a 3×3×3 mesh then moved 16 voids' barriers by a mean of 0.02 eV (1% of their mean size). VASP's r²SCAN, on the same structures, differed from 23 barriers by a mean of 0.005 eV (0.5% of their mean size). The test of a top's order left 13 voids' barriers unchanged, 12 of them in metallic glasses. Three more, in trial cells of nitrides, gave no comparison, as the repeat found a lower start. No larger cell was tried.", "the_host": {"cells": "3 periodic cells with no surface, chosen from four or five for a low energy and no strong Bragg peak, though so small a cell can be partly ordered or demixed. Learned potentials quenched them from the melt (NEP89, under 1 GPa, at about 2 and 30 K/ps; PET-MAD-S 1.6 at about 60 K/ps). The learned PET-MAD-S 1.6 annealed each briefly and kept whichever of 520 or more local disturbances, swaps of unlike atoms among them, lowered it, and r²SCAN relaxed it to about zero stress. Such a glass can still settle further, and a deposited film can be more porous, less pure or crystalline.", "atoms_in_a_cell": {"Ni": 55, "W": 45}, "in_r²SCAN_without_spin": {"density_g_cm3": 14.75, "one_cell's_rough_bulk_modulus_GPa": 280, "states_at_the_Fermi_level_per_eV_and_atom": 0.85, "mean_Bader_charges_e": {"Ni": -0.38, "W": 0.46}}}, "over_the_hops": {"on_Ni_sites": {"substitution_energy_eV": {"count": 3, "mean": {"r²SCAN": -0.31, "PBEsol": -0.22, "RPBE": -0.24}, "r²SCAN's_range": [-0.44, -0.12], "r²SCAN's_standard_error": 0.1, "methods'_agreement_beyond_0.05_eV": {"on_each_member's_sign": {"agree": 2, "disagree": 0, "too_close_to_tell": 1}, "on_each_pair's_order": {"agree": 3, "disagree": 0}}}, "binding_to_the_vacancy_eV": {"count": 2, "mean": {"r²SCAN": -0.06, "PBEsol": -0.06, "RPBE": -0.06}, "r²SCAN's_range": [-0.09, -0.03], "r²SCAN's_standard_error": 0.03, "methods'_agreement_beyond_0.05_eV": {"on_each_member's_sign": {"agree": 1, "disagree": 0, "too_close_to_tell": 1}, "on_each_pair's_order": {"agree": 0, "disagree": 0, "too_close_to_tell": 1}}}, "barrier_eV": {"count": 2, "mean": {"r²SCAN": 1.07, "PBEsol": 1.03, "RPBE": 0.97}, "r²SCAN's_range": [0.49, 1.64], "r²SCAN's_standard_error": 0.58, "methods'_agreement_beyond_0.05_eV": {"on_each_member's_sign": {"agree": 2, "disagree": 0}, "on_each_pair's_order": {"agree": 1, "disagree": 0}}}, "activation_over_the_host's_own_atom_eV": {"count": 2, "mean": {"r²SCAN": 0.04, "PBEsol": 0.01, "RPBE": 0.04}, "r²SCAN's_range": [-0.13, 0.22], "r²SCAN's_standard_error": 0.17, "methods'_agreement_beyond_0.05_eV": {"on_each_member's_sign": {"agree": 2, "disagree": 0}, "on_each_pair's_order": {"agree": 1, "disagree": 0}}}}, "on_W_sites": {"substitution_energy_eV": {"count": 1, "mean": {"r²SCAN": 0.19, "PBEsol": 0.19, "RPBE": 0.15}, "methods'_agreement_beyond_0.05_eV": {"on_each_member's_sign": {"agree": 1, "disagree": 0}}}, "binding_to_the_vacancy_eV": null, "barrier_eV": null, "activation_over_the_host's_own_atom_eV": null}}, "hops": [{"hop": 1, "cell": 2, "between_sites_of": "Ni", "barrier_eV": {"r²SCAN": 0.49, "PBEsol": 0.4, "RPBE": 0.4}, "end_over_start_eV": {"r²SCAN": 0.24, "PBEsol": 0.18, "RPBE": 0.13}, "substitution_energy_eV": {"r²SCAN": -0.36, "PBEsol": -0.26, "RPBE": -0.31}, "binding_to_the_vacancy_eV": {"r²SCAN": -0.03, "PBEsol": -0.02, "RPBE": -0.04}, "activation_over_the_host's_own_atom_eV": {"r²SCAN": 0.22, "PBEsol": 0.18, "RPBE": 0.21}, "barrier_of_the_host's_own_atom_eV": {"r²SCAN": 0.3, "PBEsol": 0.24, "RPBE": 0.23}, "vacancy's_formation_energy_with_no_guest_eV": {"r²SCAN": 2.0, "PBEsol": 2.16, "RPBE": 1.98}, "log10_of_the_hop's_rate_per_s": {"100 °C": {"r²SCAN": 6.3, "PBEsol": 7.5, "RPBE": 7.5, "spread": 1.2}, "400 °C": {"r²SCAN": 9.5, "PBEsol": 10.2, "RPBE": 10.1, "spread": 0.7}}, "in_r²SCAN": {"with_no_vacancy": {"distance_from_the_site_Å": 0.1, "neighbours": {"Ni": {"count": 4, "shortest_Å": 2.21, "mean_Å": 2.33}, "W": {"count": 6, "shortest_Å": 2.49, "mean_Å": 2.6}}, "charge_e": null, "moment_μB": 0.0}, "at_the_start": {"neighbours": {"Ni": {"count": 3, "shortest_Å": 2.24, "mean_Å": 2.3}, "W": {"count": 6, "shortest_Å": 2.49, "mean_Å": 2.59}}, "charge_e": null, "moment_μB": 0.0, "atoms_near": "Ni -2.15 -0.59 0.24; Ni 1.58 -1.02 -1.27; Ni 0.96 -2.07 0.73; W -1.53 1.55 -1.21; W -0.87 -1.57 -1.74; W 2.00 0.17 1.49; W 0.64 2.37 0.63; W -1.65 1.39 1.70; W 0.78 1.18 -2.38; Ni 2.70 1.14 -0.67; W -1.24 -2.86 0.70; Ni 0.48 1.28 3.12"}, "at_the_top": {"neighbours": {"Ni": {"count": 3, "shortest_Å": 2.2, "mean_Å": 2.28}, "W": {"count": 5, "shortest_Å": 2.57, "mean_Å": 2.76}}, "charge_e": null, "moment_μB": 0.0, "atoms_near": "Ni -1.81 -0.03 -1.25; Ni 1.32 -1.60 -0.97; Ni 0.75 1.61 1.54; W 2.46 0.74 -0.05; W -1.52 2.09 0.35; W -0.95 -2.38 -0.88; W 0.18 -0.80 2.84; W -2.81 -0.16 0.95; Ni 1.67 -0.01 -2.58; W 0.96 2.79 -0.90; W 2.55 -1.51 1.16; Ni -1.37 1.17 2.64; Ni -1.70 -2.27 1.79; W -0.57 -0.97 -3.26; W -1.06 2.01 -2.67"}, "moving_most_across_the_top": "the guest", "at_the_end": {"neighbours": {"Ni": {"count": 4, "shortest_Å": 2.38, "mean_Å": 2.43}, "W": {"count": 7, "shortest_Å": 2.55, "mean_Å": 2.8}}, "charge_e": null, "moment_μB": 0.0}, "jump_Å": 2.41, "neighbours_left_behind": 5, "other_atoms_that_moved_over_1_Å": [], "band": [[0.0, 0.0], [0.1, 0.01], [0.3, 0.09], [0.6, 0.18], [1.1, 0.36], [1.6, 0.49], [2.2, 0.35], [2.4, 0.28]], "moved_with_spin": false, "rise_in_the_cell's_pressure_from_start_to_top_GPa": 0.04, "estimated_change_at_a_relaxed_volume_eV": {"barrier": 0.0}}}, {"hop": 2, "cell": 2, "between_sites_of": "W", "no_barrier": "Beside this guest, a host atom (Ni) moved into the vacancy, so the guest doesn't make this hop.", "no_binding": "The vacancy didn't stay open beside this guest.", "substitution_energy_eV": {"r²SCAN": 0.19, "PBEsol": 0.19, "RPBE": 0.15}, "barrier_of_the_host's_own_atom_eV": {"r²SCAN": 0.96, "PBEsol": 0.93, "RPBE": 0.91}, "vacancy's_formation_energy_with_no_guest_eV": {"r²SCAN": 1.84, "PBEsol": 1.93, "RPBE": 1.64}, "in_r²SCAN": {"with_no_vacancy": {"distance_from_the_site_Å": 0.4, "neighbours": {"Ni": {"count": 3, "shortest_Å": 2.27, "mean_Å": 2.35}, "W": {"count": 7, "shortest_Å": 2.55, "mean_Å": 2.68}}, "charge_e": null, "moment_μB": 0.0}, "at_the_start": {"neighbours": {"Ni": {"count": 4, "shortest_Å": 2.28, "mean_Å": 2.38}, "W": {"count": 6, "shortest_Å": 2.61, "mean_Å": 2.67}}, "charge_e": null, "moment_μB": 0.0, "atoms_near": "Ni -1.61 -1.50 -0.58; Ni 0.44 1.35 -1.84; Ni 1.66 -0.80 1.56; Ni -1.09 2.24 -0.08; W 0.21 1.53 2.10; W -2.17 0.39 1.40; W 2.27 1.29 -0.03; W -0.63 -1.56 2.04; W 0.22 -1.22 -2.46; W 0.62 -2.71 -0.16; W -2.88 0.58 -1.09; W 2.81 -1.47 -0.66; Ni 2.43 0.22 -2.34"}}}, {"hop": 3, "cell": 3, "between_sites_of": "Ni", "barrier_eV": {"r²SCAN": 1.64, "PBEsol": 1.66, "RPBE": 1.54}, "end_over_start_eV": {"r²SCAN": 1.32, "PBEsol": 1.39, "RPBE": 1.27}, "substitution_energy_eV": {"r²SCAN": -0.12, "PBEsol": -0.01, "RPBE": -0.04}, "binding_to_the_vacancy_eV": {"r²SCAN": -0.09, "PBEsol": -0.11, "RPBE": -0.08}, "activation_over_the_host's_own_atom_eV": {"r²SCAN": -0.13, "PBEsol": -0.16, "RPBE": -0.14}, "barrier_of_the_host's_own_atom_eV": {"r²SCAN": 1.86, "PBEsol": 1.93, "RPBE": 1.76}, "vacancy's_formation_energy_with_no_guest_eV": {"r²SCAN": 0.44, "PBEsol": 0.55, "RPBE": 0.38}, "log10_of_the_hop's_rate_per_s": {"100 °C": {"r²SCAN": -9.3, "PBEsol": -9.5, "RPBE": -7.9, "spread": 1.6}, "400 °C": {"r²SCAN": 0.9, "PBEsol": 0.7, "RPBE": 1.6, "spread": 0.9}}, "in_r²SCAN": {"with_no_vacancy": {"distance_from_the_site_Å": 0.2, "neighbours": {"Ni": {"count": 5, "shortest_Å": 2.3, "mean_Å": 2.41}, "W": {"count": 6, "shortest_Å": 2.63, "mean_Å": 2.78}}, "charge_e": null, "moment_μB": 0.0}, "at_the_start": {"neighbours": {"Ni": {"count": 4, "shortest_Å": 2.28, "mean_Å": 2.36}, "W": {"count": 7, "shortest_Å": 2.55, "mean_Å": 2.73}}, "charge_e": null, "moment_μB": 0.0, "atoms_near": "Ni -1.77 0.98 -1.06; Ni 1.21 -1.45 -1.38; Ni 2.23 0.55 -0.70; Ni 0.31 0.71 -2.30; W 1.70 0.92 1.66; W -2.16 -1.29 0.46; W 0.70 -2.37 0.85; W -1.19 -1.61 -1.92; W 0.75 2.57 -0.91; W -2.15 1.01 1.55; W -0.27 -0.93 2.75; Ni -0.53 2.91 1.08; Ni -0.35 1.58 3.08"}, "at_the_top": {"neighbours": {"Ni": {"count": 3, "shortest_Å": 2.18, "mean_Å": 2.34}, "W": {"count": 3, "shortest_Å": 2.37, "mean_Å": 2.42}}, "charge_e": null, "moment_μB": 0.0, "atoms_near": "Ni 1.11 1.01 -1.58; W -0.55 -2.29 -0.22; Ni 1.98 -1.27 -0.37; W 0.65 2.17 0.80; Ni -0.06 -1.00 -2.26; W -1.55 -0.75 1.79; Ni 0.47 0.46 2.58; Ni -1.48 1.84 1.94; W 1.46 -1.86 2.05; Ni 2.68 0.38 1.86; W -3.08 -0.95 -0.70; W 3.36 0.84 -0.44; W -3.23 1.32 0.44; Ni -0.69 1.14 -3.32"}, "moving_most_across_the_top": "the guest", "at_the_end": {"neighbours": {"Ni": {"count": 4, "shortest_Å": 2.16, "mean_Å": 2.3}, "W": {"count": 5, "shortest_Å": 2.33, "mean_Å": 2.53}}, "charge_e": null, "moment_μB": 0.0}, "jump_Å": 2.52, "neighbours_left_behind": 7, "other_atoms_that_moved_over_1_Å": [], "band": [[0.0, 0.0], [0.1, 0.11], [0.2, 0.25], [0.4, 0.58], [1.1, 1.5], [1.6, 1.66], [2.2, 1.46], [2.5, 1.33]], "moved_with_spin": false, "rise_in_the_cell's_pressure_from_start_to_top_GPa": 0.94, "estimated_change_at_a_relaxed_volume_eV": {"barrier": 0.04}}}, {"hop": 4, "cell": 3, "between_sites_of": "Ni", "no_barrier": "From both sites the guest relaxed to within 1 Å of one place, so it makes no hop between them.", "no_binding": "The guest's places with and without the vacancy are 1.8 Å apart, so the difference between two sites would count as binding.", "doubts": ["At the start, the guest lies over 1 Å from its place in the hop of the host's own atom."], "substitution_energy_eV": {"r²SCAN": -0.44, "PBEsol": -0.38, "RPBE": -0.37}, "barrier_of_the_host's_own_atom_eV": {"r²SCAN": 0.22, "PBEsol": 0.19, "RPBE": 0.18}, "vacancy's_formation_energy_with_no_guest_eV": {"r²SCAN": 1.72, "PBEsol": 1.87, "RPBE": 1.65}, "host_settled_by_eV": {"r²SCAN": 0.02}, "in_r²SCAN": {"with_no_vacancy": {"distance_from_the_site_Å": 0.3, "neighbours": {"Ni": {"count": 5, "shortest_Å": 2.17, "mean_Å": 2.33}, "W": {"count": 4, "shortest_Å": 2.43, "mean_Å": 2.49}}, "charge_e": null, "moment_μB": 0.0}, "at_the_start": {"neighbours": {"Ni": {"count": 3, "shortest_Å": 2.21, "mean_Å": 2.27}, "W": {"count": 6, "shortest_Å": 2.53, "mean_Å": 2.65}}, "charge_e": null, "moment_μB": 0.0, "atoms_near": "Ni -1.14 1.87 0.31; Ni 0.19 -2.07 0.88; Ni -0.45 -1.84 -1.41; W 2.22 -1.14 -0.44; W -1.24 -0.09 2.29; W 1.38 2.18 -0.68; W -1.78 0.31 -1.97; W 0.96 -0.10 -2.51; Ni 1.61 -0.74 2.09; W 0.82 1.73 1.99; W -2.11 -2.40 0.65; Ni 3.03 0.90 1.16; Ni -3.39 1.16 -0.21"}}}], "run_times": ["r²SCAN relaxations and elastic bands in our DFT code, for a hop into a vacancy, 4 runs (99 atoms): 25 to 39 s each on one H200.", "searches for lower electronic states, and single points in r²SCAN, PBEsol and RPBE, in our DFT code, 6 runs (99 to 100 atoms): 46 to 142 s each on one H200.", "a search for paths on the learned potential PET-MAD-S 1.6, 4 runs (99 atoms): 207 to 654 s each on 4 vCPUs (AMD EPYC, Intel Xeon).", "r²SCAN relaxations and elastic bands in our DFT code, for a hop into a vacancy, 4 runs (99 atoms): 22 to 38 s each on one H100.", "searches for lower electronic states, and single points in r²SCAN, PBEsol and RPBE, in our DFT code, 10 runs (99 to 100 atoms): 39 to 129 s each on one H100.", "r²SCAN relaxations in our DFT code, of a guest on the host's site, 4 runs (100 atoms): 194 to 339 s each on 8 vCPUs (AMD EPYC 9755).", "r²SCAN relaxation of an element's crystal in our DFT code, 3 runs (1 to 2 atoms): 7 to 9 s each on 8 vCPUs (AMD EPYC).", "PBEsol relaxation of an element's crystal in our DFT code, 3 runs (1 to 2 atoms): 6 to 7 s each on 8 vCPUs (AMD EPYC).", "RPBE relaxation of an element's crystal in our DFT code, 3 runs (1 to 2 atoms): 6 to 8 s each on 8 vCPUs (AMD EPYC)."]}